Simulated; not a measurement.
{"formula": "Rb4Au2SbP", "space_group": "Amm2", "property": "effective masses", "method": {"name": "r²SCAN+rVV10 without spin–orbit coupling or phonons, as the bare bands' conductivity masses, averaged over each edge's carriers at 300 K", "program": "The DFT code and BoltzTraP2 26.3.1", "known_error": "In our tests against HSE06 with spin–orbit coupling, r²SCAN's mean masses were 8% off for the electrons of 12 semiconductors and 13% off for the holes of nine, which were mostly too light."}, "notes": ["A carrier's mass is the harmonic mean over directions.", "The distance to the next band is the least at one k-point, among the states within 0.1 eV of the edge.", "Spin–orbit coupling on its heavy atoms can change the masses markedly.", "The remaining notes are on the crystal's structure and ground state.", "The gap in r²SCAN+rVV10 is typically 20 to 30% too narrow, by our tests."], "structure": {"cell": {"a": 6.64, "b": 10.563, "c": 7.681}, "sites": [["Rb", "4d", 0, 0.1638, 0], ["Rb", "4e", 0.5, 0.1742, 0.3189], ["Au", "4c", 0.2724, 0, 0.6826], ["Sb", "2a", 0, 0, 0.4281], ["P", "2b", 0.5, 0, 0.923]], "relaxed_in": "r²SCAN+rVV10", "starting_structure": "a calculated one from the Open Quantum Materials Database"}, "values": {"electron_mass_mₑ": 0.42, "electron_masses_by_direction_mₑ": {"along a": 0.26, "along b": 0.57, "along c": 0.66}, "electron_density_of_states_mass_mₑ": 0.44, "effective_density_of_conduction_states_at_300_K_per_cm3": 7.4e+18, "conduction_bottom_at": "Γ", "distance_to_the_next_conduction_band_eV": 0.45, "hole_mass_mₑ": 1.9, "hole_masses_by_direction_mₑ": {"along c": 1.6, "along b": 1.7, "along a": 2.6}, "hole_density_of_states_mass_mₑ": 1.8, "effective_density_of_valence_states_at_300_K_per_cm3": 5.8e+19, "valence_top_at": "Γ", "distance_to_the_next_valence_band_eV": 0.68}, "ground_state": {"method": "r²SCAN+rVV10", "program": "dft", "energy_above_hull_meV_per_atom": 4, "magnetic_order": "none"}, "run_times": {"this_property": ["r²SCAN+rVV10 single point with band energies (8 atoms, 36 k-points, bands at 42 k-points): 19 s on 4 vCPUs (AMD EPYC).", "r²SCAN+rVV10 single point with band energies, 5 runs (8 atoms, 36 k-points): from 9 s (bands at 141 k-points) to 20 s (bands at 320 k-points) on 16 vCPUs, summing to 71 s.", "BoltzTraP2, band interpolation and Boltzmann transport (8 atoms, 4 bands, 564 irreducible k-points): 14 s on 4 vCPUs (AMD EPYC).", "Together these used 21 vCPU-minutes."]}}